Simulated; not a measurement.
{"formula": "CoAsTe", "space_group": "P2_1/c", "property": "optical response and colour of a metal", "method": {"name": "r²SCAN", "program": "dft", "known_error": "In our tests on 21 metals, its reflectance near 633 nm missed the measured one by 4 percentage points in the median, but by 19 to 28 in copper, TiN and AuAl₂, and in an earlier test by 38 in VN."}, "notes": ["The spectrum is that of independent particles, without local fields or spin–orbit coupling. The free electrons' damping isn't calculated, but taken as 0.1 eV. The transitions between bands are smeared by 0.1 eV, and their lifetimes, which would smooth peaks and dips, are left out.", "A reflectance is a flat surface's at normal incidence, and the colour is that of its mirror reflection in daylight. They and ε are means over polarisations. The film is free-standing and has that mean ε, and the sunlight is AM1.5G. The sphere is far smaller than the wavelength, and a value for a range is a mean over photon energy."], "caution": "Some of these results are doubtful; see the notes after them.", "values": {"unscreened_plasma_energy_of_free_electrons_eV": null, "polarisation_of_plasmon_and_onset": "none, as they are those of the mean ε", "lowest_plasmon_eV": null, "interband_onset_eV": null, "reflectance_percent": {"450 nm": 54, "550 nm": 53, "633 nm": 51, "650 nm": 51}, "permittivity_at_633_nm": {"ε1": 21, "ε2": 22}, "interband_ε2": {"0.5 eV": 3.4, "0.75 eV": 5.2, "1 eV": 5.5, "1.25 eV": 14, "1.5 eV": 18, "2 eV": 23, "3 eV": 24, "5 eV": 9.6}, "colour_CIELAB": {"L*": 78, "a*": 0, "b*": -1, "C*": 1}, "sunlight_absorbed_by_an_opaque_piece_percent": 49, "daylight_through_a_10_nm_film_percent": 16, "width_of_hyperbolic_range_eV": 0.0, "absorption_of_a_small_sphere_in_water_um2_per_um3": {"400 to 700 nm": 7.2, "700 to 1350 nm": 1.7}, "mean_interband_ε2_from_800_to_2500_nm": 9.5}, "structure": {"cell": {"a": 6.22, "b": 5.978, "c": 6.2, "beta": 106.35}, "sites": [["Co", "4e", 0.2347, 0.0128, 0.2449], ["As", "4e", 0.1315, 0.1363, 0.8652], ["Te", "4e", 0.3488, 0.6293, 0.149]], "relaxed_in": "r²SCAN", "starting_structure": "a guess, made by putting other elements into another crystal's structure, and relaxing or resizing it with learned potentials"}, "ground_state": {"method": "r²SCAN", "program": "dft", "energy_above_hull_meV_per_atom": 0, "magnetic_order": "none"}, "notes_on_the_results": {"notes": ["In this method it is a semimetal, whose few free carriers depend on how the Fermi level is smeared. Their plasma energy comes out about 1.2 eV (1.4 at 50° from a, 1.2 at 34° from c and 1.0 along b), which is too rough to count as a value, and the plasmon gets none either.", "Up to 8 eV, the mean ε₂ of the transitions between bands has a local peak of 26 at 2.7 eV. It is already over 1 at 0.3 eV, the lowest energy that is looked at, so no onset is given.", "At 633 nm, depending on the polarisation, the reflectance runs from 48 to 53%, a contrast of 5 points.", "The absorption of a small sphere of it in water has no strong, clear peak between 0.5 and 5 eV, but rises to 54 μm² per μm³ by 5 eV. The sphere's plasmon needs ε₁ near −3.5 and a small ε₂.", "From 2.96 eV to 3.93 eV, ε₁ is negative for one polarisation and positive for another, and that is the widest of several such stretches. But to count as hyperbolic it has to be larger in size than ε₂ in both, and no such range is 0.05 eV wide. Within that stretch it comes nearest at 3.59 eV, where ε is −3.3 + 16i at 52° from a and 5.2 + 25i at 35° from c."]}, "run_times": {"this_property": ["r²SCAN single point with independent-particle optics (12 atoms, 240 k-points, 120-point k-mesh for the optics, 183 bands, k·p interpolation between the k-points): 52 s on 16 vCPUs (AMD EPYC)."]}}